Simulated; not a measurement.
{"series": "Wet etching by H₃PO₄, with 3 further water molecules: Si–N(SiH₃)₂, with NH₂ or F on the centre", "what_changes": "the number of F groups on the centre", "about": "These values are gathered from the members' own records, and the series may have further members that aren't given here. A pair of members is compared in the methods that have both. The methods disagree on it if two put it in opposite orders, each by more than any stated margin, and it's otherwise too close to tell if one is within that margin. Signs are counted likewise. A percentage is null where the mean size is within the margin. Agreement between methods doesn't show that they're right.", "quantities": [{"quantity": "the free-energy barrier at 25 °C, in kJ/mol, as the largest rise from the separate reactants, their complex or an intermediate", "methods_and_checks": ["Each cluster is a free molecule, whose name gives the bond that breaks after a dash, or as atoms 1 and 2 of its SMILES, and one step's rate isn't a film's etch rate. The functionals' values are def2-TZVPD single points by PySCF 2.15.1, in SMD water unless another continuum is named, on B3LYP-D4's structures, which a learned potential proposed, and with B3LYP-D4's vibrations. Any CCSD(T) is Psi4 1.11's DLPNO, with MP2's correction to the basis limit and ωB97M-V's solvation. The separate reactants are the cluster alone, and the etchant with its waters, each at 1 mol/L but for water, which is pure. Every method's barrier is along the path whose top is the lowest found by ωB97M-V, though it may start from a minimum beside that path, and every method's highest free energy is on that same path, which needn't be the lowest by the other methods. These calculations missed their check against measurements. ωB97M-V's barriers are 13 kJ/mol (17%) off on average for molecules in water, and order 49 of 53 clearly different pairs rightly, but its differences are about as far off as the measured ones are large. Against films' etch rates it's 27 kJ/mol (30%) off for Si, Ge and their compounds, and 44 (54%) too low for metals' oxides. It orders only 24 of 35 clear pairs of films rightly, and wrongly makes nitride faster than silica in dilute HF, and Ge slower than Si in H₂O₂."]}, {"quantity": "the path's highest free energy above the separate reactants at 25 °C, in kJ/mol", "methods_and_checks": ["Each cluster is a free molecule, whose name gives the bond that breaks after a dash, or as atoms 1 and 2 of its SMILES, and one step's rate isn't a film's etch rate. The functionals' values are def2-TZVPD single points by PySCF 2.15.1, in SMD water unless another continuum is named, on B3LYP-D4's structures, which a learned potential proposed, and with B3LYP-D4's vibrations. Any CCSD(T) is Psi4 1.11's DLPNO, with MP2's correction to the basis limit and ωB97M-V's solvation. The separate reactants are the cluster alone, and the etchant with its waters, each at 1 mol/L but for water, which is pure. Every method's barrier is along the path whose top is the lowest found by ωB97M-V, though it may start from a minimum beside that path, and every method's highest free energy is on that same path, which needn't be the lowest by the other methods. These calculations missed their check against measurements. ωB97M-V's barriers are 13 kJ/mol (17%) off on average for molecules in water, and order 49 of 53 clearly different pairs rightly, but its differences are about as far off as the measured ones are large. Against films' etch rates it's 27 kJ/mol (30%) off for Si, Ge and their compounds, and 44 (54%) too low for metals' oxides. It orders only 24 of 35 clear pairs of films rightly, and wrongly makes nitride faster than silica in dilute HF, and Ge slower than Si in H₂O₂."], "members": [{"member": "Si(NH₂)₃–N(SiH₃)₂", "ωB97M-V": 8.5, "PBE0-D3(BJ)": 6.0, "r²SCAN-D4": 5.2, "LC-ωPBE-D3(BJ)": 4.5, "ωB97M-V in C-PCM": 20.5}, {"member": "Si(NH₂)₂F–N(SiH₃)₂", "ωB97M-V": 22.8, "PBE0-D3(BJ)": 21.5, "r²SCAN-D4": 19.9, "LC-ωPBE-D3(BJ)": 19.3, "ωB97M-V in C-PCM": 26.3}, {"member": "Si(NH₂)F₂–N(SiH₃)₂", "ωB97M-V": 37.8, "PBE0-D3(BJ)": 37.6, "r²SCAN-D4": 32.3, "LC-ωPBE-D3(BJ)": 35.5, "ωB97M-V in C-PCM": 40.4}, {"member": "SiF₃–N(SiH₃)₂", "ωB97M-V": 44.0, "PBE0-D3(BJ)": 37.8, "r²SCAN-D4": 32.6, "LC-ωPBE-D3(BJ)": 36.0, "CCSD(T)": 60.4, "ωB97M-V in C-PCM": 47.8}], "agreement": {"margin": 4.0, "all methods": {"on_each_member's_sign": {"agree": 4, "disagree": 0}, "on_each_pair's_order": {"agree": 5, "disagree": 0, "too_close_to_tell": 1}}, "PBE0-D3(BJ) against ωB97M-V": {"on_each_member's_sign": {"agree": 4, "disagree": 0}, "on_each_pair's_order": {"agree": 5, "disagree": 0, "too_close_to_tell": 1}, "mean_difference": -2.55, "mean_absolute_difference_as_percent_of_the_mean_size": 9.0, "mean_absolute_difference_in_changes_between_members_as_percent_of_their_mean_size": 15.8}, "r²SCAN-D4 against ωB97M-V": {"on_each_member's_sign": {"agree": 4, "disagree": 0}, "on_each_pair's_order": {"agree": 5, "disagree": 0, "too_close_to_tell": 1}, "mean_difference": -5.78, "mean_absolute_difference_as_percent_of_the_mean_size": 20.4, "mean_absolute_difference_in_changes_between_members_as_percent_of_their_mean_size": 22.8}, "LC-ωPBE-D3(BJ) against ωB97M-V": {"on_each_member's_sign": {"agree": 4, "disagree": 0}, "on_each_pair's_order": {"agree": 5, "disagree": 0, "too_close_to_tell": 1}, "mean_difference": -4.45, "mean_absolute_difference_as_percent_of_the_mean_size": 15.7, "mean_absolute_difference_in_changes_between_members_as_percent_of_their_mean_size": 14.5}, "ωB97M-V in C-PCM against ωB97M-V": {"on_each_member's_sign": {"agree": 4, "disagree": 0}, "on_each_pair's_order": {"agree": 6, "disagree": 0}, "mean_difference": 5.47, "mean_absolute_difference_as_percent_of_the_mean_size": 19.4, "mean_absolute_difference_in_changes_between_members_as_percent_of_their_mean_size": 23.5}}}, {"quantity": "the free energy of the whole reaction with the neutral reagent, between separate molecules with no explicit water at 25 °C, in kJ/mol", "methods_and_checks": ["Each cluster is a free molecule, whose name gives the bond that breaks after a dash, or as atoms 1 and 2 of its SMILES, and one step's rate isn't a film's etch rate. The functionals' values are def2-TZVPD single points by PySCF 2.15.1, in SMD water unless another continuum is named, on B3LYP-D4's structures, which a learned potential proposed, and with B3LYP-D4's vibrations. Any CCSD(T) is Psi4 1.11's DLPNO, with MP2's correction to the basis limit and ωB97M-V's solvation. The separate reactants are the cluster alone, and the etchant with its waters, each at 1 mol/L but for water, which is pure.", "Against eight measured equilibria, ωB97M-V's net reactions are 28 kJ/mol (109%) too favourable for the four in which HF replaces a borate's OH, and 6 (47%) off on average for the rest."], "members": [{"member": "Si(NH₂)₃–N(SiH₃)₂", "note": "The form of N[Si](N)(N)OP(=O)(O)O that is used has NH₃(Si) and O(P) in place of the named form's NH₂(Si) and OH(P), since none was found that is clearly lower by ωB97M-V.", "ωB97M-V": -74.5, "PBE0-D3(BJ)": -75.7, "r²SCAN-D4": -80.7, "LC-ωPBE-D3(BJ)": -76.0, "CCSD(T)": -74.6, "ωB97M-V in C-PCM": -64.7}, {"member": "Si(NH₂)₂F–N(SiH₃)₂", "note": "The form of N[Si](N)(F)OP(=O)(O)O that is used has NH₃(Si) and O(P) in place of the named form's NH₂(Si) and OH(P), since none was found that is clearly lower by ωB97M-V.", "ωB97M-V": -40.6, "PBE0-D3(BJ)": -42.3, "r²SCAN-D4": -48.0, "LC-ωPBE-D3(BJ)": -39.8, "CCSD(T)": -43.1, "ωB97M-V in C-PCM": -34.2}, {"member": "Si(NH₂)F₂–N(SiH₃)₂", "ωB97M-V": -27.3, "PBE0-D3(BJ)": -25.4, "r²SCAN-D4": -30.2, "LC-ωPBE-D3(BJ)": -24.3, "CCSD(T)": -29.4, "ωB97M-V in C-PCM": -30.3}, {"member": "SiF₃–N(SiH₃)₂", "ωB97M-V": -13.8, "PBE0-D3(BJ)": -12.5, "r²SCAN-D4": -17.3, "LC-ωPBE-D3(BJ)": -10.6, "CCSD(T)": -16.5, "ωB97M-V in C-PCM": -17.0}], "agreement": {"margin": 4.0, "all methods": {"on_each_member's_sign": {"agree": 4, "disagree": 0}, "on_each_pair's_order": {"agree": 5, "disagree": 0, "too_close_to_tell": 1}}, "PBE0-D3(BJ) against ωB97M-V": {"on_each_member's_sign": {"agree": 4, "disagree": 0}, "on_each_pair's_order": {"agree": 6, "disagree": 0}, "mean_difference": 0.075, "mean_absolute_difference_as_percent_of_the_mean_size": 3.9, "mean_absolute_difference_in_changes_between_members_as_percent_of_their_mean_size": 6.8}, "r²SCAN-D4 against ωB97M-V": {"on_each_member's_sign": {"agree": 4, "disagree": 0}, "on_each_pair's_order": {"agree": 6, "disagree": 0}, "mean_difference": -5.0, "mean_absolute_difference_as_percent_of_the_mean_size": 12.8, "mean_absolute_difference_in_changes_between_members_as_percent_of_their_mean_size": 8.3}, "LC-ωPBE-D3(BJ) against ωB97M-V": {"on_each_member's_sign": {"agree": 4, "disagree": 0}, "on_each_pair's_order": {"agree": 6, "disagree": 0}, "mean_difference": 1.38, "mean_absolute_difference_as_percent_of_the_mean_size": 5.4, "mean_absolute_difference_in_changes_between_members_as_percent_of_their_mean_size": 8.3}, "CCSD(T) against ωB97M-V": {"on_each_member's_sign": {"agree": 4, "disagree": 0}, "on_each_pair's_order": {"agree": 6, "disagree": 0}, "mean_difference": -1.85, "mean_absolute_difference_as_percent_of_the_mean_size": 4.7, "mean_absolute_difference_in_changes_between_members_as_percent_of_their_mean_size": 4.2}, "ωB97M-V in C-PCM against ωB97M-V": {"on_each_member's_sign": {"agree": 4, "disagree": 0}, "on_each_pair's_order": {"agree": 5, "disagree": 0, "too_close_to_tell": 1}, "mean_difference": 2.5, "mean_absolute_difference_as_percent_of_the_mean_size": 14.3, "mean_absolute_difference_in_changes_between_members_as_percent_of_their_mean_size": 24.8}}}]}